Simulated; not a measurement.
{"formula": "KF", "space_group": "Fm-3m", "property": "the electronic permittivity and Born charges in a chosen functional, on the same structure", "method": {"name": "the electrons' response, starting from the crystal as relaxed in r²SCAN", "program": "our DFT code", "settings": {"functional": "hse06"}, "run_in": "HSE06", "as_run": ["Our DFT code calculated the response to a field by perturbation theory in HSE06, on the structure from r²SCAN."], "by_quantity": ["birefringence: HSE06, on the structure from r²SCAN, of the electrons alone, at long wavelengths; in size", "electronic permittivity: HSE06, on the structure from r²SCAN", "refractive index: HSE06, on the structure from r²SCAN, of the electrons alone, at long wavelengths"], "in_general": "Perturbation theory in the chosen functional, with no U, gives the electrons' response to a uniform field, with local fields and exchange and correlation. The structure and magnetic order stay the ground state's, so a difference between functionals is the electrons' alone. Against about 20 crystals' measurements, the mean permittivity in PBEsol was typically 10% high, in r²SCAN 4% high and in HSE06 2% off, more at narrow gaps. Our DFT code, or in a repeat VASP, gives the permittivity and the Born charges, and our own scripts impose the crystal's symmetry and the charges' sum rule, and take square roots for the indices."}, "notes": ["Our DFT code calculated the response to a field by perturbation theory in HSE06, on the structure from r²SCAN."], "values": {"electronic_permittivity_in_HSE06": 1.89, "refractive_index_in_HSE06": 1.373, "birefringence_in_HSE06": 0}, "structure": {"cell": {"a": 5.318}, "sites": [["K", "4a", 0, 0, 0], ["F", "4b", 0.5, 0.5, 0.5]], "relaxed_in": "r²SCAN", "starting_structure": "a measured one from the Crystallography Open Database"}, "notes_on_the_results": {"notes": ["Electronic permittivity ε∞, with the ions held: 1.89. Well below the gap and above the vibrations, the mean gives a refractive index of 1.373.", "Born charges in e, as means over directions: K +1.13, F −1.13."]}, "run_times": {"this_calculation": ["Our DFT code, HSE06 single point (2 atoms, 4×4×4 k-mesh): 2 s on 16 vCPUs (Intel Xeon).", "Our DFT code, HSE06 DFPT permittivity and Born charges with their ground state (2 atoms, 4×4×4 k-mesh): 3 s on 16 vCPUs (Intel Xeon).", "Together these used 80 vCPU-seconds."]}}